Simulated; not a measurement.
{"formula": "Rh4SnSb3", "space_group": "Pm", "property": "electric field gradients and quadrupole couplings", "method": {"name": "r²SCAN", "program": "dft", "known_error": "In our tests on 74 crystals, 83 quadrupole couplings of various elements lay typically 10% from the measured ones, and within 25% four times in five, though small ones can be far off."}, "notes": ["The gradients are for atoms at rest. Vzz is the tensor's principal value of largest size. A coupling is the size of eQVzz/h, for the isotope's tabulated quadrupole moment Q (Stone, IAEA, INDC(NDS)-0833, 2021). A site's number counts its element's sites in the structure's order.", "Spin–orbit coupling is left out, which can move the gradients at and beside Sn and Sb. In our tests it moved some heavy elements' by next to nothing, and Bi's in Bi₂Se₃ by over half."], "caution": "Some of these results are doubtful; see the notes after them.", "structure": {"cell": {"a": 5.902, "b": 3.901, "c": 6.434, "beta": 90.02}, "sites": [["Rh", "1a", 0, 0, 0], ["Rh", "1a", 0.4969, 0, 0.8961], ["Rh", "1b", 0.0129, 0.5, 0.3904], ["Rh", "1b", 0.5071, 0.5, 0.4949], ["Sn", "1a", 0.8061, 0, 0.6028], ["Sb", "1a", 0.3074, 0, 0.2866], ["Sb", "1b", 0.1973, 0.5, 0.7821], ["Sb", "1b", 0.7034, 0.5, 0.1042]], "relaxed_in": "r²SCAN", "starting_structure": "a calculated one from the Open Quantum Materials Database"}, "values": {"sites": {"Rh1": {"Vzz_1e21_V_per_m2": 1.87, "asymmetry": 0.3}, "Rh2": {"Vzz_1e21_V_per_m2": -1.74, "asymmetry": 0.9}, "Rh3": {"Vzz_1e21_V_per_m2": -1.68, "asymmetry": 0.39}, "Rh4": {"Vzz_1e21_V_per_m2": 1.76, "asymmetry": 0.98}, "Sn": {"Vzz_1e21_V_per_m2": 11.8, "asymmetry": 0.55}, "Sb1": {"Vzz_1e21_V_per_m2": 13.6, "asymmetry": 0.71, "Vzz_axis": "at 89° to its shortest bond (to Rh)", "isotope": "121Sb", "quadrupole_coupling_size_MHz": 179, "highest_NQR_line_MHz": 49.7}, "Sb2": {"Vzz_1e21_V_per_m2": 10.9, "asymmetry": 0.8, "Vzz_axis": "at 89° to its shortest bond (to Rh)", "isotope": "121Sb", "quadrupole_coupling_size_MHz": 143, "highest_NQR_line_MHz": 39.0}, "Sb3": {"Vzz_1e21_V_per_m2": 14.5, "asymmetry": 0.59, "Vzz_axis": "at 89° to its shortest bond (to Rh)", "isotope": "121Sb", "quadrupole_coupling_size_MHz": 191, "highest_NQR_line_MHz": 54.0}}}, "ground_state": {"method": "r²SCAN", "program": "dft", "energy_above_hull_meV_per_atom": 0, "magnetic_order": "none"}, "notes_on_the_results": {"notes": ["By Löwdin's projections, Sb1's p orbital along the axis of Vzz holds 1.00 electrons, and the two across it 1.10 each on average; Sb2's p orbital along the axis of Vzz holds 1.03 electrons, and the two across it 1.11 each on average; Sb3's p orbital along the axis of Vzz holds 1.01 electrons, and the two across it 1.11 each on average. These counts move charge from anions to cations, so they compare only between sites with like neighbours, and to about 0.03 electron. In our tests an imbalance of under 0.2 electron followed the gradient poorly.", "At Rh1, Rh2, Rh3, Rh4 and Sn, a coarser mesh of k-points may change the gradient by up to a quarter, or by 0.04 × 10²¹ V/m² where it is small.", "Where the asymmetry is near 1, Vzz's sign and axis say little."]}, "run_times": {"this_property": ["r²SCAN single point with electric field gradients, 2 runs (8 atoms): 36 s (1,232 k-points) and 60 s (2,700 k-points) on 16 vCPUs (AMD EPYC).", "r²SCAN single point (8 atoms, 600 k-points): 27 s on 16 vCPUs (AMD EPYC).", "Together these used 33 vCPU-minutes."]}}